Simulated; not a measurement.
{"formula": "VPd12Te3", "space_group": "P4/mmm", "property": "relaxed structure and formation energy", "method": {"name": "r²SCAN", "program": "dft", "known_error": "On magnetic metals in our tests, it missed measured formation enthalpies by 0.08 eV per atom and volumes by 2% on average. Its competing phases and elements may have used any of our builds. Put on one zero, their energies agreed within 0.13 meV per atom in nine of ten, but about one magnetic run in fifty ended in another state."}, "notes": ["A learned potential took the relaxation's first steps, and DFT finished it. No distortion of lower symmetry was looked for, except any that an order of spins or orbitals brings, so the crystal may be unstable against one.", "The values with spin–orbit coupling rest on a further run, with no atom moved and the spins started along c. All the others leave it out.", "The hull is built from a list of measured and predicted phases of these elements, in the same method. Most of those were relaxed by a learned potential and then loosely by DFT, which in a few left the potential's cell as it was.", "In our tests the cohesive energies of 22 transition metals missed by 0.4 eV per atom on average, and a compound carries its elements' errors in proportion.", "The states at the Fermi level are averaged over about 0.1 eV.", "A label such as Pd1 counts that element's sites, in the structure's order.", "Our list of phases has no other structure of this formula, so none was compared.", "r²SCAN can give a metal moments that are too large, or that the real one lacks, and can choose the wrong order."], "structure": {"cell": {"a": 3.982, "c": 16.458}, "sites": [["V", "1a", 0, 0, 0], ["Pd", "1c", 0.5, 0.5, 0], ["Pd", "1d", 0.5, 0.5, 0.5], ["Pd", "2h", 0.5, 0.5, 0.2353], ["Pd", "4i", 0, 0.5, 0.1119], ["Pd", "4i", 0, 0.5, 0.3686], ["Te", "1b", 0, 0, 0.5], ["Te", "2g", 0, 0, 0.25]], "relaxed_in": "r²SCAN", "before_relaxation": {"source": "a calculated one from the Alexandria database", "space_group": "P4/mmm", "cell": {"a": 4.007, "c": 16.549}, "sites": [["V", "1a", 0, 0, 0], ["Pd", "1c", 0.5, 0.5, 0], ["Pd", "1d", 0.5, 0.5, 0.5], ["Pd", "2h", 0.5, 0.5, 0.2365], ["Pd", "4i", 0, 0.5, 0.1106], ["Pd", "4i", 0, 0.5, 0.3704], ["Te", "1b", 0, 0, 0.5], ["Te", "2g", 0, 0, 0.2492]]}}, "values": {"formation_energy_eV_per_atom": -0.189, "energy_above_hull_meV_per_atom": 93, "cohesive_energy_eV_per_atom": 3.98, "band_gap_eV": 0.0, "states_at_fermi_level_per_eV_per_atom": 0.94, "unenhanced_sommerfeld_coefficient_mJ_per_K2_per_mol_of_atoms": 2.21, "density_g_per_cm3": 10.88, "volume_Å3_per_atom": 16.31, "magnetic_order": "antiferromagnetic", "kind_of_order_is_decided_in_this_method": true, "net_moment_μB_per_formula_unit": 0.0, "formation_energy_with_spin_orbit_eV_per_atom": -0.181, "band_gap_with_spin_orbit_eV": 0.0, "states_at_fermi_level_with_spin_orbit_per_eV_per_atom": 0.93, "dimensions_of_bonding": 3, "is_polar": false, "nearest_neighbours_Å": {"Pd–Pd": 2.71, "V–Pd": 2.71, "Pd–Te": 2.79}, "neighbours": {"V": "12 Pd (8 at 2.71 and 4 at 2.82 Å) [cuboctahedron]", "Pd1": "8 Pd at 2.71 Å and 4 V at 2.82 Å [cuboctahedron]", "Pd2 and Pd3": "4 Te at 2.82 to 2.83 Å and 8 Pd at 2.84 to 2.96 Å", "Pd4": "2 V at 2.71 Å, 8 Pd (2 at 2.71, 4 at 2.82 and 2 at 2.84 Å) and 2 Te at 3.02 Å", "Pd5": "4 Te (2 at 2.79 and 2 at 2.94 Å) and 8 Pd (4 at 2.82, 2 at 2.94 and 2 at 2.96 Å)", "Te1 and Te2": "12 Pd at 2.79 to 3.02 Å [TePd₁₂ cuboctahedron]"}, "shortest_distances_of_other_pairs_Å": {"V–V": 3.98}, "lowest_mixture_of_other_formulas": [{"formula": "VPd5", "space_group": "Cmmm", "share_of_atoms": 0.375, "formation_energy_eV_per_atom": -0.224, "structure_is_from": "Alexandria"}, {"formula": "Pd3Te2", "space_group": "R32", "share_of_atoms": 0.357, "formation_energy_eV_per_atom": -0.398, "structure_is_from": "OQMD"}, {"formula": "Pd5Te", "space_group": "C2/m", "share_of_atoms": 0.268, "formation_energy_eV_per_atom": -0.208, "structure_is_by_analogy": true}], "energy_above_that_mixture_meV_per_atom": 93}, "notes_on_the_results": {"notes": ["Through their 4 Te, Pd2, Pd3 and Pd5 each share edges with 12 Pd, and corners with 20 Pd (Pd–Te–Pd 114 to 180°). Through its 2 Te, Pd4 shares edges with 3 Pd, and corners with 16 Pd (Pd–Te–Pd 56 to 176°). That count leaves out V.", "The formation energy is relative to bcc V, fcc Pd (ferromagnetic in r²SCAN, unlike the real metal; the moments lower that metal by about 10 meV per Pd atom) and trigonal Te."]}, "run_times": {"relaxation_and_ground_state": ["The learned potential PET-OMat, first guess at the structure, which DFT may not use (16 atoms): 9 s on 4 vCPUs (AMD EPYC).", "r²SCAN single point, 2 runs (16 atoms): 21 s (243 k-points, light settings) and 29 s (32 k-points, spin-polarised) on 4 vCPUs (Intel Xeon).", "r²SCAN single point, 11 runs (spin-polarised): from 12 s (16 atoms, 196 k-points, light settings) to 97 s (32 atoms, 128 k-points, light settings) on 16 vCPUs, summing to 8.6 min.", "r²SCAN relaxation (16 atoms, 196 k-points, spin-polarised, 5 steps): 41 s on 16 vCPUs (Intel Xeon).", "r²SCAN single point with band energies (32 atoms, 288 k-points, bands at 62 k-points, spin-polarised): 2.5 min on 16 vCPUs (Intel Xeon).", "r²SCAN single point with density of states (32 atoms, 49 k-points, 392-point k-mesh for the density of states, spin-polarised): 1.8 min on 16 vCPUs (Intel Xeon).", "r²SCAN+SOC single point with density of states (32 atoms, 49 k-points, 392-point k-mesh for the density of states): 6.9 min on 16 vCPUs (Intel Xeon).", "Together these used 5.6 vCPU-hours."]}}